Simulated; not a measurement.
{"step": "the O vacancy + H₂ → 2 H on its cations", "site": "a vacancy of O", "place": "1.6 Å into the amorphous HfO₂ from interface 2, the first interface of SiO₂ with HfO₂", "stack": "HfO₂/SiO₂ on Si(001)", "series": ["the reactions of one O vacancy (at O215, a vacancy of O) in a stack of HfO₂/SiO₂ on Si(001), by the reagent", "the step the O vacancy + H₂ → 2 H on its cations, at the O vacancy of amorphous HfO₂ in a stack of HfO₂/SiO₂ on Si(001), by its depth at interface 2, the first interface of SiO₂ with HfO₂"], "model": "The clean cell has 289 atoms and is 10.9 × 10.9 Å in the plane. It repeats 16 Å of Si, 6 Å of amorphous SiO₂, 10 Å of amorphous HfO₂ and 6 Å of amorphous SiO₂, with no vacuum. The cell is a periodic stack of 16 Å of Si(001), at its own r²SCAN lattice in the plane, and 10 Å of amorphous HfO₂, of about 9.5 g/cm³, with 6 Å of amorphous SiO₂ between them on each side. The channel's two faces have 24 Si–O and 4 Si–H bonds, and 2 Si–Si between their own atoms. The film has just enough oxygen to close every shell. The learned potentials NEP89 and PET-MAD melted the film and cooled it over about 160 ps, with restraints that kept the faces' chosen bonds, the layers and a small dipole, and kept it from crystallising. It was chosen from several such quenches for a clean gap and a weak field in the channel, in r²SCAN. r²SCAN made and undid 24 defects in it, to let it settle, and relaxed its atoms and its period. A real interface has many local structures, and this is only one model.", "method": "Plane-wave PAW DFT in our DFT code, with waves that fade out about a cutoff of 510 eV and end at 561, the one k-point (¼, ¼, ¼) and 0.01 eV of Gaussian smearing. A model of springs sketched routes for this step, with its possible partners and the sides from which they meet. PET-MAD and another learned potential followed those, and proposed 5 routes. The meta-GGA r²SCAN took a single point at each one's top, and relaxed the ends of the lowest 3, with all atoms free in a fixed lattice. It ran a climbing-image nudged elastic band of five inner images on 3 of them, and the one with about the lowest top is given, with a preference for the named bonds and for low ends. The screened hybrid HSE06 then relaxed that route's ends and band again. The values in the double range-separated hybrid HISS are single points on HSE06's structures. The values in r²SCAN+rVV10 and the GGA RPBE are single points on r²SCAN's structures. The periodic images of each stage's fitted dipole are removed by this study's own model of layered dielectrics. Every functional's start, top and end were solved with a search for lower electronic states. This is one step at one site of one model, and another mechanism can be lower. The energies have no vibrations, tunnelling or temperature.", "known_errors": "Against 10 measured activation energies of H₂'s reaction with dangling bonds and of the H's loss, with zero-point terms, HSE06 was 0.35 eV off on average (16% of their size). That missed our marks, but beat predicting no change between like cases. The others' mean misses were: HISS 0.36 eV (17%), r²SCAN 0.39 eV (18%). At the Si and Ge of a channel, its barriers counted from H₂ in the gas were on average 0.33 eV too low (21%), and its energies to free an H atom 0.48 eV too high (18%). Some of the measured barriers count from H₂ dissolved in the oxide, which could move that first error by 0.1 eV (6%) either way. Those are all in Si, SiGe, SiC or SiO₂, and no other material's, passivant's or step's energy was checked. In 162 cases drawn at random, a wider search from another seed found a top over 0.1 eV lower in r²SCAN for 11, by up to 1.05 eV (65% of its barrier). In 124 cases, VASP's r²SCAN barrier on the same structures differed by 0.01 eV on average (0.9%). A site alone was relaxed once from the clean stack's structure, with no search for lower forms. ", "notes": ["In HSE06 O273 has left its own site at the start, and lies 0.8 Å from the vacancy's. So the vacancy has moved, and the energies that use the start include that move.", "The two paths differ in whether Hf174–O263 changes, so some of the functionals' spread may come from that.", "In HSE06, HISS, r²SCAN, r²SCAN+rVV10 and RPBE the top is lower with more unpaired spins than the path had, and has that state's energy, without a relaxation of its own.", "In r²SCAN and r²SCAN+rVV10 the start is lower with more unpaired spins than the path had, and has that state's energy, without a relaxation of its own."], "conventions": "The reaction energy is the end's less the start's. Each is this route's own local minimum, with the reactants or the products side by side, and their lowest form can lie well under it. Atoms keep their numbers in the clean stack, but for added ones and the site's own H, which follow those, and z runs across the layers. Each near atom is given in one periodic image, so a bond may cross the cell's edge. An IAO charge is an atom's charge in our DFT code's intrinsic atomic orbitals.", "bonds_in_HSE06": {"broken": ["O121–Hf239", "Hf144–H291", "O244–Hf253", "H290–H291"], "formed": ["O121–Hf253", "Hf144–H290", "Hf174–O263", "Hf239–H291", "O273–Hf274"]}, "barrier_eV": {"HSE06": 0.46, "HISS": 0.52, "r²SCAN": 0.29, "r²SCAN+rVV10": 0.26}, "reverse_barrier_eV": {"HSE06": 3.0, "HISS": 3.2, "r²SCAN": 2.87, "r²SCAN+rVV10": 2.83}, "reaction_energy_eV": {"HSE06": -2.53, "HISS": -2.68, "r²SCAN": -2.57, "r²SCAN+rVV10": -2.57}, "agreement_of_the_functionals": {"spread_of_the_barrier": "0.36 eV, or 78% of HSE06's barrier", "all_give_the_reaction_energy_one_sign": true}, "paths": {"HSE06": {"note": "These energies are of the electronic state that the band followed. With the atoms unmoved, the search for lower states lowered the top by 0.28 eV. Only the start, top and end were searched.", "distance_along_it_angstrom": [0.0, 0.98, 1.84, 2.92, 3.95, 5.07, 5.87], "uncorrected_energy_eV": [0.0, 0.14, 0.02, 0.2, 0.74, -1.94, -2.53], "lengths_angstrom": {"O121–Hf239": [2.25, 2.25, 2.27, 2.43, 2.55, 2.85, 3.04], "O121–Hf253": [3.03, 3.03, 2.95, 2.46, 2.35, 2.24, 2.16], "Hf144–H290": [2.6, 2.3, 2.4, 2.38, 2.31, 1.95, 1.95], "Hf144–H291": [2.42, 3.02, 2.56, 2.65, 3.08, 3.61, 4.06], "Hf174–O263": [2.93, 3.04, 2.78, 2.51, 2.32, 2.18, 2.19], "Hf182–H290": [2.19, 2.17, 2.2, 2.2, 2.09, 1.88, 1.9], "Hf239–H291": [3.95, 3.94, 4.32, 4.04, 3.35, 2.37, 1.96], "O244–Hf253": [2.35, 2.36, 2.41, 2.89, 3.04, 3.12, 3.15], "O273–Hf274": [3.38, 3.42, 3.26, 2.88, 2.36, 2.04, 2.05], "Hf274–H290": [4.53, 3.97, 3.8, 3.55, 3.41, 3.09, 2.92], "H290–H291": [0.76, 0.75, 0.76, 0.76, 0.79, 1.67, 2.15]}}, "r²SCAN": {"note": "These energies are of the electronic state that the band followed. With the atoms unmoved, the search for lower states lowered the top by 0.16 eV. Only the start, top and end were searched.", "distance_along_it_angstrom": [0.0, 0.85, 1.77, 2.88, 3.83, 4.99, 5.9], "uncorrected_energy_eV": [0.0, 0.18, 0.0, 0.16, 0.46, -1.87, -2.58], "lengths_angstrom": {"O121–Hf239": [2.26, 2.25, 2.26, 2.37, 2.5, 2.78, 3.03], "O121–Hf253": [3.04, 3.06, 3.02, 2.58, 2.38, 2.27, 2.17], "Hf144–H290": [2.56, 2.28, 2.4, 2.38, 2.31, 1.94, 1.95], "Hf144–H291": [2.41, 3.02, 2.55, 2.63, 3.02, 3.55, 4.05], "Hf182–H290": [2.19, 2.17, 2.19, 2.21, 2.1, 1.88, 1.9], "Hf239–H291": [3.92, 3.83, 4.33, 4.1, 3.5, 2.47, 1.96], "O244–Hf253": [2.34, 2.34, 2.36, 2.77, 3.0, 3.09, 3.13], "O273–Hf274": [3.28, 3.36, 3.22, 2.81, 2.35, 2.05, 2.06], "Hf274–H290": [4.47, 4.11, 3.8, 3.57, 3.38, 3.08, 2.93], "H290–H291": [0.76, 0.75, 0.76, 0.76, 0.78, 1.63, 2.13]}}}, "hydrogen's_vibrations_in_r²SCAN": {"moving_atoms_with_all_others_held": ["H290", "H291"], "harmonic_modes_per_cm": {"start": [413, 546, 747, 955, 1005, 4116], "top": [97, 533, 675, 962, 1051, 3597], "end": [797, 873, 1262, 1336, 1485, 1703]}, "note": "The top's unstable mode needs atoms that are held here, so it isn't among these, and the top's zero-point term keeps a mode too many.", "zero_point_energy_to_add_eV": {"barrier": {"H": -0.054, "D": -0.038}, "reverse_barrier": {"H": -0.034, "D": -0.024}, "reaction_energy": {"H": -0.02, "D": -0.014}}}, "rates": {"about": "Estimates as (kT/h) exp(−barrier/kT), with any zero-point term above, and with no entropy or tunnelling. They are for atoms that already lie as at that end, so the supply of a reactant isn't in them. A barrier under 0.15 eV has none, nor has a path with no top between its ends, or an end that is held or that lies over a dip. The isotope ratio is from the harmonic partition functions of the modes above. An error of 0.1 eV is a factor of 18 at 125 °C, and of 6 at 400 °C.", "forward at 125 °C": {"log10_per_second": {"HSE06": 7.8, "HISS": 7.0, "r²SCAN": 9.9, "r²SCAN+rVV10": 10.3}, "spread_in_decades": 3.3, "rate_over_that_with_D_for_every_moving_H": 1.4}, "forward at 400 °C": {"log10_per_second": {"HSE06": 10.1, "HISS": 9.7, "r²SCAN": 11.4, "r²SCAN+rVV10": 11.6}, "spread_in_decades": 1.9, "rate_over_that_with_D_for_every_moving_H": 1.2}, "reverse at 125 °C": {"log10_per_second": {"HSE06": -24.6, "HISS": -27.2, "r²SCAN": -23.0, "r²SCAN+rVV10": -22.5}, "spread_in_decades": 6.6, "rate_over_that_with_D_for_every_moving_H": 0.9}, "reverse at 400 °C": {"log10_per_second": {"HSE06": -9.1, "HISS": -10.6, "r²SCAN": -8.1, "r²SCAN+rVV10": -7.8}, "spread_in_decades": 3.9, "rate_over_that_with_D_for_every_moving_H": 0.8}}, "electrons_in_HSE06": {"gap of Si, eV": 1.13, "start": {"iao_charges": {"H290": 0.11, "H291": 0.02, "Hf182": 1.52, "Hf239": 1.58, "Hf274": 1.31}, "localised orbitals over the valence edge of Si": [{"eV": 0.7, "spin": "both", "filling": 1.0, "largest_shares": {"Hf283": 0.24, "Hf274": 0.2, "Hf141": 0.14, "O149": 0.07}}]}, "top": {"iao_charges": {"H290": -0.03, "H291": 0.07, "Hf182": 1.34, "Hf239": 1.59, "Hf274": 1.42}, "hirshfeld_spins": {"Hf283": 0.36, "Hf182": -0.27, "Hf274": 0.26, "Hf144": -0.2}, "localised orbitals over the valence edge of Si": [{"eV": 0.51, "spin": "up", "filling": 1.0, "largest_shares": {"Hf283": 0.31, "Hf274": 0.23, "O279": 0.1, "O149": 0.07}}, {"eV": 1.36, "spin": "down", "filling": 1.0, "largest_shares": {"Hf182": 0.18, "Hf144": 0.14, "H290": 0.13, "H291": 0.13}}]}, "end": {"iao_charges": {"H290": -0.23, "H291": -0.23, "Hf182": 1.37, "Hf239": 1.52, "Hf274": 1.54}, "localised orbitals over the valence edge of Si": [{"eV": -2.4, "spin": "both", "filling": 1.0, "largest_shares": {"H291": 0.34, "O164": 0.13, "O273": 0.07, "H290": 0.05}}]}}, "ends_in_HSE06": {"start": [{"atom": "H290", "bonds_angstrom": {"H291": 0.76, "Hf182": 2.191}, "bond_angles_degrees": [81.2]}, {"atom": "H291", "bonds_angstrom": {"H290": 0.76, "Hf144": 2.419}, "bond_angles_degrees": [95.0]}, {"atom": "Hf182", "bonds_angstrom": {"O273": 1.952, "O164": 2.018, "O286": 2.079, "O125": 2.14, "O263": 2.161, "H290": 2.191, "O195": 2.306}}, {"atom": "Hf239", "bonds_angstrom": {"O273": 1.969, "O241": 1.971, "O231": 2.034, "O256": 2.094, "O132": 2.198, "O121": 2.254}}, {"atom": "Hf274", "bonds_angstrom": {"O151": 2.008, "O165": 2.049, "O263": 2.051, "O196": 2.114, "O279": 2.149}}], "end": [{"atom": "H290", "bonds_angstrom": {"Hf182": 1.903, "Hf144": 1.953}, "bond_angles_degrees": [108.1]}, {"atom": "H291", "bonds_angstrom": {"Hf239": 1.96, "Hf182": 1.97}, "bond_angles_degrees": [114.3]}, {"atom": "Hf182", "bonds_angstrom": {"H290": 1.903, "H291": 1.97, "O164": 1.998, "O286": 2.129, "O125": 2.226, "O273": 2.242, "O263": 2.269, "O195": 2.397}}, {"atom": "Hf239", "bonds_angstrom": {"H291": 1.96, "O241": 1.99, "O231": 2.038, "O273": 2.099, "O256": 2.13, "O132": 2.147}}, {"atom": "Hf274", "bonds_angstrom": {"O151": 2.026, "O196": 2.031, "O273": 2.052, "O263": 2.11, "O279": 2.115, "O165": 2.278}}]}, "near_atoms_in_HSE06_angstrom": {"start": {"H291": [0.21, 0.41, 0.49], "H290": [0.82, 0.26, 0.07], "O127": [-0.73, 1.51, -1.18], "Hf182": [0.5, -1.74, 0.92], "O164": [1.18, -1.44, -0.96], "O273": [-1.41, -1.35, 0.8], "Si271": [-2.09, 1.81, -0.39], "O130": [0.52, 2.41, 1.34], "O195": [2.41, -0.67, 1.64], "Hf144": [1.46, 0.98, 2.48], "O225": [-2.04, 2.06, 1.24], "O132": [-3.16, 0.61, -0.38], "O190": [1.88, 1.79, -1.36], "Si282": [0.47, 2.47, -1.74], "O263": [0.21, -0.66, 2.77], "Hf239": [-3.17, -1.56, -0.05], "O286": [-0.07, -3.53, 0.03], "O196": [-0.43, 1.61, 3.61], "Hf274": [-1.38, -0.23, 3.99], "O241": [-2.91, -1.97, -1.96], "O125": [0.15, -3.23, 2.41], "Hf285": [-4.02, 1.23, 1.64], "O231": [-4.49, -0.72, 1.26], "O151": [-3.09, 0.56, 3.3], "O256": [-3.2, -3.44, 0.86], "Hf208": [-1.36, -4.33, 1.43], "Hf253": [4.43, -0.94, 1.85], "Hf174": [0.83, -3.1, 4.27], "O279": [-0.97, -2.15, 4.87], "O165": [-0.73, 0.49, 5.79], "O121": [-5.22, -2.41, -0.48], "O244": [3.9, -1.25, 4.12]}, "top, those over 0.1 Å from the start": {"H291": [0.0, 0.0, 0.0], "H290": [0.26, 0.3, 0.68], "O127": [-0.64, 1.58, -1.2], "Hf182": [0.57, -1.74, 1.02], "O164": [1.32, -1.49, -0.84], "O273": [-1.44, -1.29, 1.43], "O130": [0.62, 2.39, 1.24], "O195": [2.56, -0.65, 1.55], "Hf144": [1.64, 0.96, 2.42], "O132": [-3.0, 0.51, -0.46], "O190": [1.97, 1.9, -1.42], "Si282": [0.54, 2.55, -1.78], "O263": [0.62, -0.96, 3.05], "Hf239": [-2.96, -1.57, 0.11], "O286": [-0.28, -3.37, -0.02], "O196": [-0.3, 1.43, 3.33], "Hf274": [-1.29, -0.45, 3.63], "O241": [-2.85, -2.1, -1.81], "O125": [0.15, -3.36, 2.39], "O231": [-4.31, -0.7, 1.27], "O151": [-3.15, 0.45, 3.4], "Hf253": [4.57, -1.02, 1.46], "Hf174": [0.93, -2.95, 4.19], "O165": [-0.81, 0.47, 5.55], "O121": [-5.37, -2.28, -0.28], "O244": [4.05, -1.2, 4.45]}, "end, those over 0.1 Å from the start": {"H291": [-0.87, -0.93, -0.29], "H290": [0.28, 0.25, 1.09], "O127": [-0.55, 1.58, -1.14], "Hf182": [0.49, -1.64, 0.95], "O164": [1.42, -1.54, -0.81], "O273": [-1.56, -1.44, 1.85], "Si271": [-1.93, 1.77, -0.37], "O130": [0.66, 2.48, 1.26], "O195": [2.61, -0.68, 1.53], "Hf144": [1.63, 0.93, 2.32], "O225": [-1.96, 1.97, 1.29], "O132": [-2.96, 0.55, -0.4], "O190": [2.02, 1.94, -1.47], "Si282": [0.58, 2.58, -1.78], "O263": [0.72, -0.99, 3.12], "Hf239": [-2.7, -1.53, 0.1], "O286": [-0.37, -3.31, -0.04], "O196": [-0.24, 1.47, 3.35], "Hf274": [-1.23, -0.29, 3.53], "O241": [-2.89, -2.15, -1.78], "O125": [0.25, -3.36, 2.34], "O231": [-4.25, -0.75, 1.16], "O151": [-3.13, 0.41, 3.41], "Hf253": [4.6, -1.07, 1.38], "Hf174": [0.94, -2.91, 4.14], "O279": [-1.17, -2.03, 4.74], "O165": [-0.84, 0.59, 5.59], "O121": [-5.61, -2.32, -0.24], "O244": [4.14, -1.21, 4.5]}}, "other_routes_in_r²SCAN": ["Its top lies 0.29 eV over the given one's.", "Its top lies 0.50 eV over the given one's."], "run_times": ["r²SCAN relaxation in our DFT code (289 atoms): 156 s on 16 vCPUs (AMD EPYC).", "r²SCAN single point with a search for lower states in our DFT code (289 atoms): 184 s on 32 vCPUs (AMD EPYC).", "sketches of the reaction's routes from a model of springs: 4 s on 2 vCPUs (AMD EPYC).", "searches for saddles and their ends with a learned potential, and not DFT (290 atoms): 29 s on one shared H100.", "r²SCAN single point in our DFT code, 5 runs (290 atoms): 97 to 205 s each on 16 vCPUs (Intel Xeon).", "r²SCAN relaxation of a reaction's end in our DFT code, 10 runs (290 atoms): 191 to 1,079 s each on 16 vCPUs (AMD EPYC, Intel Xeon).", "search of the reaction's routes with the learned potential PET-MAD (290 atoms): 1,222 s on 16 vCPUs (AMD EPYC).", "r²SCAN elastic band in our DFT code (290 atoms): 15,949 s on 32 vCPUs (Intel Xeon).", "r²SCAN elastic band in our DFT code, 2 runs (290 atoms): 150 to 241 s each on one H100.", "r²SCAN single point with a search for lower states in our DFT code, 5 runs (288 to 290 atoms): 20 to 147 s each on one H100.", "r²SCAN relaxation of a reaction's end in our DFT code (288 atoms): 26 s on one H100.", "HSE06 relaxation in our DFT code (289 atoms): 481 s on 32 vCPUs (AMD EPYC).", "HSE06 single point with a search for lower states in our DFT code, 6 runs (288 to 290 atoms): 74 to 196 s each on one H100.", "HSE06 relaxation of a reaction's end in our DFT code, 3 runs (288 to 290 atoms): 24 to 30 s each on one H100.", "HSE06 elastic band in our DFT code (290 atoms): 395 s on one H100.", "HISS single point with a search for lower states in our DFT code, 5 runs (288 to 290 atoms): 122 to 204 s each on one H100.", "HISS single point with a search for lower states in our DFT code (289 atoms): 100 s on one H200.", "RPBE single point with a search for lower states in our DFT code, 5 runs (288 to 290 atoms): 23 to 80 s each on one H100.", "RPBE single point with a search for lower states in our DFT code (289 atoms): 114 s on 32 vCPUs (AMD EPYC).", "r²SCAN+rVV10 single point with a search for lower states in our DFT code, 5 runs (288 to 290 atoms): 19 to 114 s each on one H100.", "r²SCAN+rVV10 single point with a search for lower states in our DFT code (289 atoms): 104 s on 32 vCPUs (AMD EPYC).", "r²SCAN displacements of hydrogen in our DFT code, 3 runs (290 atoms): 774 to 1,540 s each on 16 vCPUs (AMD EPYC, Intel Xeon)."]}